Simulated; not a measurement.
{"material": "amorphous W₆₂Ta₂₇Ni₁₁", "family": "amorphous metals", "design": {"base": "W", "second": "Ni", "second_percent": 11, "third": "Ta", "third_percent": 27, "fourth": null, "fourth_percent": 0}, "nominal_atomic_percent": {"Ni": 11.0, "Ta": 27.0, "W": 62.0}, "method": "One cell of this glass, which learned potentials quenched from the melt and DFT then relaxed. One cell's values scatter about the glass's. So fast a quench leaves more disorder than a real glass has, and the composition may really crystallise or unmix. VASP then calculated the cells in r²SCAN at one k-point, without spin. A cell counts as relaxed if no force is over 0.15 eV/Å. For the moduli, our DFT code relaxed the atoms of this cell further, to a tolerance of 0.01 eV/Å, in r²SCAN at one k-point, at VASP's volume and with spin treated as in VASP. No atom moved by more than 0.03 Å. Our DFT code then relaxed the atoms again under each of six strains, at ±1%. A cell gives no moduli if an atom then moves by over 0.15 Å. One k-point is coarse for a metal, so a finer mesh could move the moduli either way. The moduli are Voigt's averages, an upper bound. Neighbours are counted within the mean of their solid-angle shells, and their means are over the atoms. The mean bond length averages each kind of bond's median. The formation energy is from the elements' crystals and molecules, whose runs had their own cutoff and k-meshes, with no correction.", "check_against_measurements": {"summary": "Against measurements on amorphous metals, this method's mean error, and its root-mean-square error in a change, were: density 3% high and 9% (31 cases); Young's modulus 9% low and 17% (58 cases, and 2 with no value). Over amorphous materials of all sorts, they were 1% high and 2% for 50 bond lengths, and 1% high and 13% for 53 coordination numbers. No formation energy or thermal conductivity was compared. Magnetisations were compared almost only for alloys rich in Fe, Co and Ni. The spins start parallel, so a dilute alloy can keep a moment here and really be no ferromagnet, as Co₄₅Y₅₅ did, with 0.12 T. Moduli for which DFT relaxed the atoms under strain, as here, weren't compared with measurements. In those that were, a learned potential proposed how the atoms shift, which relaxes them less fully, and so gives stiffer values. So this record's method is probably further below measured moduli, on average, than that comparison shows.", "properties": {"density": {"bar": "missed, with an error in a change of 9%, against a bar of 5.5% and 80% for predicting no change", "least_change_taken_as_resolved": "10%"}, "Young's modulus": {"bar": "unchecked", "least_change_taken_as_resolved": "22%"}}}, "atoms_in_the_cell": {"Ni": 11, "Ta": 28, "W": 64}, "density_g_per_cm3": 17.176, "youngs_modulus_gpa": 165.304, "mean_coordination": 12.699, "mean_bond_length_angstrom": 2.885, "formation_energy_ev_per_atom": 0.264, "bulk_modulus_gpa": 244.948, "shear_modulus_gpa": 59.568, "failures": [], "structure_from_the_learned_potential": {"cubic_cell_side_angstrom": 11.904, "positions_angstrom": {"Ni": [[11.72, 0.165, 3.357], [5.901, 2.846, 7.055], [0.646, 8.394, 5.954], [2.061, 0.402, 6.096], [8.66, 5.569, 6.334], [11.296, 3.052, 0.62], [3.484, 5.877, 2.187], [5.183, 9.776, 6.872], [9.197, 6.61, 4.235], [2.424, 2.044, 10.311], [0.961, 5.941, 5.534]], "Ta": [[3.039, 8.13, 9.379], [5.87, 3.785, 2.43], [2.671, 9.832, 6.835], [11.722, 0.997, 10.607], [4.88, 2.834, 9.494], [8.768, 3.186, 1.338], [11.553, 1.717, 5.657], [4.851, 5.769, 9.817], [10.965, 6.839, 7.078], [3.723, 4.214, 7.283], [3.591, 10.911, 2.222], [7.959, 9.558, 10.411], [0.679, 8.414, 11.464], [9.225, 0.201, 6.381], [6.896, 1.505, 4.526], [7.06, 7.529, 5.846], [7.693, 2.497, 8.927], [9.617, 4.949, 8.845], [2.083, 0.936, 3.649], [6.786, 5.181, 8.059], [11.22, 9.676, 2.379], [2.884, 3.433, 2.622], [0.058, 11.778, 7.993], [1.916, 10.961, 9.901], [3.849, 0.508, 8.008], [9.222, 11.351, 3.739], [10.225, 5.425, 11.672], [4.875, 9.033, 4.471]], "W": [[1.106, 5.487, 3.207], [1.772, 10.107, 4.049], [1.114, 11.063, 0.867], [10.788, 10.407, 10.865], [0.218, 3.632, 10.238], [7.548, 10.052, 7.753], [4.413, 8.337, 1.843], [3.197, 9.638, 11.773], [9.581, 2.746, 10.696], [8.535, 7.504, 8.08], [0.469, 4.403, 7.558], [7.161, 4.35, 11.121], [1.745, 2.224, 7.974], [2.971, 6.661, 11.716], [7.703, 6.779, 10.686], [6.082, 4.57, 5.378], [5.556, 6.025, 0.698], [4.063, 3.695, 0.143], [5.829, 6.559, 3.537], [1.76, 1.718, 0.839], [0.519, 6.252, 9.706], [2.529, 4.593, 9.786], [10.537, 5.062, 2.498], [9.193, 0.158, 9.016], [6.015, 7.932, 8.564], [8.209, 4.401, 3.976], [2.13, 6.669, 7.4], [4.549, 6.928, 6.567], [8.729, 10.347, 1.218], [11.426, 7.464, 3.96], [9.711, 7.956, 0.743], [4.761, 1.351, 2.269], [4.766, 10.25, 9.399], [9.545, 9.005, 5.592], [6.469, 0.545, 7.125], [5.338, 8.25, 11.087], [1.176, 4.871, 0.627], [8.209, 8.64, 3.376], [10.795, 4.461, 5.29], [6.979, 8.354, 1.182], [0.58, 8.889, 8.583], [2.626, 7.621, 4.382], [1.714, 8.074, 1.978], [10.293, 7.71, 9.986], [8.563, 0.448, 11.454], [3.619, 5.168, 4.65], [0.145, 2.867, 2.949], [10.517, 0.63, 1.287], [7.573, 0.934, 1.968], [4.41, 11.646, 4.949], [1.72, 3.385, 5.257], [4.248, 2.342, 5.026], [8.579, 3.078, 6.369], [7.085, 10.474, 5.269], [10.591, 2.39, 8.146], [6.406, 0.185, 9.733], [11.631, 10.678, 5.533], [5.904, 10.858, 0.296], [9.624, 2.143, 3.762], [10.132, 9.7, 8.081], [6.279, 2.007, 11.785], [6.342, 10.781, 2.878], [3.948, 0.531, 11.353], [8.016, 5.88, 1.686]]}}, "structure_relaxed_by_dft": {"cubic_cell_side_angstrom": 11.911, "positions_angstrom": {"Ni": [[11.752, 0.234, 3.275], [5.933, 2.869, 7.052], [0.618, 8.502, 6.031], [2.039, 0.297, 6.147], [8.76, 5.589, 6.301], [11.273, 3.037, 0.585], [3.612, 5.906, 2.257], [5.18, 9.87, 6.888], [9.154, 6.649, 4.161], [2.397, 2.028, 10.312], [1.039, 5.939, 5.535]], "Ta": [[3.0, 8.11, 9.495], [5.863, 3.785, 2.465], [2.687, 9.76, 6.968], [11.731, 0.986, 10.626], [4.837, 2.838, 9.47], [8.742, 3.214, 1.321], [11.602, 1.702, 5.649], [4.808, 5.768, 9.802], [10.975, 6.843, 7.062], [3.737, 4.27, 7.254], [3.605, 10.901, 2.259], [8.01, 9.564, 10.406], [0.613, 8.347, 11.606], [9.208, 0.249, 6.408], [6.907, 1.538, 4.563], [7.041, 7.543, 5.87], [7.689, 2.538, 8.886], [9.599, 4.927, 8.881], [2.115, 0.943, 3.749], [6.798, 5.183, 8.066], [11.268, 9.602, 2.411], [2.908, 3.476, 2.609], [0.095, 11.752, 7.969], [1.898, 10.951, 9.947], [3.827, 0.476, 8.055], [9.237, 11.375, 3.703], [10.22, 5.403, 11.667], [4.902, 9.048, 4.486]], "W": [[1.174, 5.574, 3.128], [1.739, 10.117, 4.064], [1.076, 11.038, 0.927], [10.837, 10.414, 10.81], [0.184, 3.618, 10.209], [7.54, 10.078, 7.758], [4.495, 8.326, 1.83], [3.175, 9.614, 11.819], [9.561, 2.721, 10.678], [8.531, 7.524, 8.054], [0.368, 4.344, 7.522], [7.13, 4.322, 11.106], [1.703, 2.219, 7.966], [2.952, 6.609, 11.793], [7.697, 6.762, 10.679], [6.105, 4.624, 5.404], [5.571, 5.996, 0.664], [4.009, 3.608, 0.092], [5.892, 6.554, 3.521], [1.764, 1.641, 0.934], [0.492, 6.219, 9.731], [2.486, 4.566, 9.742], [10.56, 5.084, 2.45], [9.233, 0.079, 9.061], [6.011, 7.965, 8.581], [8.215, 4.377, 3.954], [2.1, 6.657, 7.48], [4.512, 7.0, 6.601], [8.756, 10.357, 1.181], [11.439, 7.421, 4.033], [9.714, 7.981, 0.695], [4.734, 1.349, 2.324], [4.732, 10.281, 9.437], [9.536, 9.031, 5.554], [6.453, 0.547, 7.146], [5.342, 8.265, 11.102], [1.162, 4.788, 0.607], [8.118, 8.673, 3.392], [10.91, 4.526, 5.007], [7.005, 8.359, 1.149], [0.574, 8.84, 8.691], [2.653, 7.667, 4.472], [1.815, 8.121, 2.031], [10.268, 7.705, 9.964], [8.524, 0.5, 11.467], [3.631, 5.187, 4.671], [0.183, 2.887, 2.935], [10.485, 0.606, 1.264], [7.564, 0.965, 1.972], [4.421, 11.651, 4.964], [1.721, 3.421, 5.194], [4.257, 2.385, 4.989], [8.753, 3.13, 6.329], [7.092, 10.493, 5.268], [10.592, 2.314, 8.179], [6.407, 0.211, 9.742], [11.567, 10.744, 5.445], [5.938, 10.905, 0.263], [9.695, 2.157, 3.755], [10.2, 9.672, 8.01], [6.203, 2.003, 11.803], [6.367, 10.825, 2.862], [3.891, 0.522, 11.41], [8.016, 5.89, 1.662]]}}, "run_times": ["tight r²SCAN relaxation in our DFT code, 6 runs (97 to 103 atoms): 36 to 193 s each on 16 vCPUs (AMD EPYC, Intel Xeon).", "r²SCAN relaxations in our DFT code at a strain of each sign, 31 runs (97 to 103 atoms): 80 to 402 s each on 16 vCPUs (AMD EPYC, Intel Xeon)."]}